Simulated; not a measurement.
{"formula": "Cu2CdGeSe4", "space_group": "Pc", "property": "spin–orbit splittings at the band edges", "method": {"name": "r²SCAN with spin–orbit coupling", "program": "dft", "known_error": "In our tests on 11 semiconductors with no atom heavier than tellurium, r²SCAN's split-off energies were typically 5% under the measured ones (in Carrier and Wei, arXiv:cond-mat/0403409), while its gaps are usually too narrow, and its spin splittings have had only one test against measurement (Sakano et al., arXiv:1205.3005)."}, "notes": ["The bands, and so the gap, were made self-consistent with spin–orbit coupling, with no atom moved.", "The remaining notes are on the crystal's structure and ground state.", "r²SCAN puts Cu's and Ag's filled d levels too high, so such a compound's gap is typically 0.6 to 1.1 eV too narrow, and can close."], "caution": "Some of these results are doubtful; see the notes after them.", "structure": {"cell": {"a": 6.636, "b": 6.988, "c": 10.376, "beta": 129.68}, "sites": [["Cu", "2a", 0, 0.1574, 0], ["Cu", "2a", 0.2585, 0.324, 0.7512], ["Cd", "2a", 0.7529, 0.3286, 0.245], ["Ge", "2a", 0.5, 0.1695, 0.4981], ["Se", "2a", 0.1561, 0.3433, 0.2482], ["Se", "2a", 0.3455, 0.1467, 0.9813], ["Se", "2a", 0.6188, 0.314, 0.7494], ["Se", "2a", 0.8792, 0.1614, 0.5159]], "relaxed_in": "r²SCAN", "starting_structure": "a calculated one from the Materials Project"}, "values": {"r²SCAN_gap_without_the_coupling_eV": 0.2, "r²SCAN_gap_with_the_coupling_eV": 0.16, "valence_top_at": "Γ", "conduction_bottom_at": "Γ", "valence_split_off_energy_eV": 0.14, "valence_spin_splitting_meV": 0, "valence_spin_splitting_coefficient_α_eV_Å": 0.09, "conduction_spin_splitting_meV": 0, "conduction_spin_splitting_coefficient_α_eV_Å": 0.16}, "measured": ["Measured on Cu2CdGeSe4 (α, stannite type, I-42m): band gap 1.2 eV.", "Measured on Cu2CdGeSe4 (α, stannite type, I-42m): band gap 1.29 eV.", "Measured on Cu2CdGeSe4 (stannite, I-42m): band gap 1.29 eV (300 K, indirect)."], "ground_state": {"method": "r²SCAN", "program": "dft", "energy_above_hull_meV_per_atom": 15, "magnetic_order": "none"}, "notes_on_the_results": {"notes": ["r²SCAN's gap with the coupling, 0.16 eV, is well under HSE06's with spin–orbit coupling, 0.84, which can make the spin splittings many times too large.", "Without the coupling, the valence edge at Γ has three levels within 145 meV. With it, the second pair of levels there lies 73 meV lower than the first, and the third 216 meV lower. That fits one threefold level which the crystal field has split, with a split-off energy of 141 meV, though the levels' orbitals weren't examined.", "Without the coupling, the conduction edge isn't a threefold level that lies clear of the other bands, so it gets no split-off energy.", "Spins at the valence edge: the band's two branches lie within 1 meV of each other. Near Γ they part by 2αk, with a linear coefficient α of 0.09 eV Å roughly along [3 0 2], under 0.05 along [0 1 0], and next to nothing at right angles to both. The spins mix Rashba's pattern with Dresselhaus's. Their component along any one axis makes up at most 77% of their squared length, with each direction of k weighted by its splitting squared. Rashba's pattern makes up 46% of the spins' squared length, with the same weights.", "Spins at the conduction edge: the band's two branches lie within 1 meV of each other. Near Γ they part by 2αk, with a linear coefficient α of 0.16 eV Å roughly along [3 0 2], 0.10 along [0 1 0], and next to nothing at right angles to both. The spins mix Rashba's pattern with Dresselhaus's. Their component along any one axis makes up at most 71% of their squared length, with each direction of k weighted by its splitting squared. Rashba's pattern makes up 59% of the spins' squared length, with the same weights.", "The remaining notes are on the crystal's structure and ground state.", "Another structure of this formula, one from the Materials Project in space group I-42m, lies 12 meV per atom below the crystal."]}, "run_times": {"this_property": ["r²SCAN+SOC single point with band energies (16 atoms, 48 k-points, with a search for the band edges over many further k-points): 3.0 min on 16 vCPUs (AMD EPYC)."]}}